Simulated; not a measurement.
{"formula": "Ti5Si2As2", "space_group": "Cmce", "property": "Bader charges", "method": {"name": "r²SCAN, with Bader's analysis of the density", "program": "our DFT code", "known_error": "In our tests on over 100 crystals, our DFT code's and VASP's mean charges of an element differed by 0.01 e in the median, and by about 0.3 e at most, in perchlorates, where our DFT code's match a calculation with all the electrons."}, "notes": ["Sites are numbered by element in the order of the structure's list, and are given only where an element's atoms differ by 0.05 e or more.", "A Bader charge is not an oxidation state: in a salt it's usually smaller, and in an alloy it also counts how the atoms share the space.", "Our own script averages the atoms' charges, and gives any maximum of the density on a bond between two like atoms of a non-metal or metalloid to those atoms.", "Electrons between the atoms, as in an electride, count as an atom's unless the density has a maximum there."], "structure": {"cell": {"a": 12.75, "b": 6.699, "c": 6.624}, "sites": [["Ti", "4a", 0, 0, 0], ["Ti", "16g", 0.1337, 0.1641, 0.3344], ["Si", "8f", 0, 0.1287, 0.6273], ["As", "8d", 0.2034, 0, 0]], "relaxed_in": "r²SCAN", "starting_structure": "a calculated one from the Alexandria database"}, "values": {"mean_charges_e": {"Ti": 1.28, "Si": -1.59, "As": -1.6}, "charges_of_unlike_sites_e": {"Ti1": 1.19, "Ti2": 1.3}, "mean_basin_volumes_Å3": {"Ti": 10.7, "Si": 20.2, "As": 23.8}}, "ground_state": {"method": "r²SCAN", "program": "our DFT code", "energy_above_hull_meV_per_atom": 0, "magnetic_order": "none"}, "run_times": {"this_property": ["Our DFT code, r²SCAN single point with Bader charges (18 atoms, 320 k-points): 23 s on 16 vCPUs (AMD EPYC)."]}}